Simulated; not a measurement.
{"film": "amorphous In–Ga–Zn oxide (In:Ga:Zn = 1:2:1)", "defect": "an oxygen vacancy", "series": "Oxygen vacancies in amorphous In–Ga–Zn oxide (In:Ga:Zn = 1:2:1), from site to site", "method": "Plane-wave PAW DFT in our DFT code, at the one k-point (¼, ¼, ¼) and at the film's own fixed lattice. r²SCAN found the structures, with the middle of a smooth cutoff at 330 eV in the searches and then at 540 eV. HSE06, DD-PBE0 and HISS are single points at those structures, at 510 eV. DD-PBE0 has 1/ε∞ = 0.287 of exact exchange, by the film's calculated ε∞, and HISS is a double range-separated hybrid. An even number of electrons was relaxed without spin, and then tested for a lower magnetic state in r²SCAN, but in the hybrids only at saddles with a narrow gap. \"HSE06, relaxed\" is no single point, but has each structure converged again in HSE06. At each charge DFT relaxed starting structures about the site, and for a full shell that stayed there a learned potential proposed more. The lowest form at the site was taken, which needn't be the lowest in the cell. Where hops were searched, it then settled, step by step, into any lower minimum that it reaches with its electrons kept, either over less than 0.2 eV or, if that minimum is no hop away, by a way no higher than its lowest hop. Values are for the settled form unless they say otherwise. A vacancy lies at that O site of the perfect film which is left over when all O are matched to those by the least movement, so it can move while trapped electrons stay on some of the same metals. An ionised one often settles at another site, and its main level then includes that move. Annealing, which wasn't done, would let an ionised one find lower sites and the glass close up further about it, and so raise its levels. A formation energy has the Fermi level at the conduction edge, counts O from ½O₂ and H from ½H₂ at rest, and has Kumagai and Oba's correction for a charge's images. A level (q/q′) is the Fermi level at which those charges tie. Levels are counted from the same method's conduction edge in the perfect cell, with its atoms at rest, so a negative one is in the gap and a positive one in the band. That edge is at Γ, from a 2×2×2 mesh. Electrons that spread over more than a quarter of the atoms are the band's, and give no value. Atoms' shares and charges, lengths and harmonic wavenumbers are r²SCAN's. A free energy adds the ideal gas and three modes for each atom that comes or goes, and no other change in the film's vibrations or edges. To see whether the glass itself had relaxed, each full shell's form was undone, with any missing O put back in the best of up to 25 holes. A form one hop away wasn't, and may include such a gain. It's the end of one of the lowest few hops, and others may end lower. In, Ga and Zn count as bonded to O within 2.65, 2.35 and 2.5 Å, and to H within 2.45, 2.2 and 2.25. A bond to O is broken or made if it passes that by 0.15 Å on both sides. Coordinates are in Å from the O, the vacant site, the H or the middle of two H.", "film's_making": "The film is modelled by 8 cubic, periodic and stoichiometric cells of 171 atoms, with no surface and no hydrogen of their own. A learned potential cooled each from a melt, at 10 K/ps from 1,900 to 700 K, at no pressure. r²SCAN relaxed the cells to zero pressure, though a cube keeps a shear stress of about 1 GPa, and aged them: it put a vacancy (neutral, and +2) or a proton at each O, or a hydride beside each metal atom, relaxed, undid that and relaxed again, and kept any form that was over 0.04 eV lower with no O–O or metal–metal bond. A wider search can still find lower ones. A sputtered or ALD film isn't made so, and its structure may differ.", "known_errors": "At 34 sites r²SCAN's search was repeated with twice the effort and another seed. Of their 60 forms, 49 kept their energy within 0.05 eV. Seven came out lower, by up to 0.4 eV (about 30% of r²SCAN's gap), and four higher, by up to 0.75. Forms in five compositions were relaxed again in cells eight times as large, in r²SCAN at the lower cutoff and with no new search. Some bare vacancies then gave their electrons to the band, and fell by 0.4 to 1.5 eV (30% of r²SCAN's gap or more), so the small cell can hold forms that a film wouldn't. They were all three neutral ones whose filled level lay within 0.3 eV of the conduction edge, three of 13 from there to 0.7, and seven of nine at +1 within 0.6, but none of 13 deeper forms. With electrons kept at the defect, 39 levels moved by 0.05 eV (root mean square; 4% of that gap), and 81 formation energies by 0.06, but 20 others, in which more than five atoms move over 0.5 Å, by 0.18 (15%). At the same structures, 16 r²SCAN levels differed in VASP by 0.04 eV, and 40 formation energies by 0.07 (root mean squares; 3 and 5% of the gap). From each method's conduction edge, 29 levels lay on average 0.57 eV higher in r²SCAN than in the RPA with G₀W₀'s edge, and 0.40 higher in HSE06 (19 and 14% of G₀W₀'s gap). DD-PBE0's and HISS's differed from the RPA's by 2 and 5% of it (root mean squares), though their gaps are 17% wider. Where the ionised vacancy barely stays at its site, how far it settles depends on the search. ", "lab_check": "We found no measured thermodynamic level or formation energy of this defect in an amorphous film, so those and their trends with composition are unchecked. In crystalline ZnO, each method makes the vacancy deep, with no stable +1 charge, as is observed. Its filled level's depth there was 32% (1.0 eV) less than its absorption peak's energy in HSE06, which misses our bar of 0.8 eV, and 9 to 11% less in DD-PBE0 and HISS. With no bar set, 53 neutral vacancies' filled levels in amorphous InGaZnO₄ were compared with the mean optical depths of states in two sorts of transistor, which were put down to vacancies only by comparison with DFT. On average HSE06's were 17 and 31% too shallow, DD-PBE0's 36 and 13% too deep, and HISS's within 15%. HSE06's gap of amorphous InGaZnO₄ is 21% under measured ones, and DD-PBE0's and HISS's are 8 to 9% over.", "cell": {"atoms": "In18 Ga36 Zn18 O99", "side_Å": 12.81, "film's_density_g/cm³": 5.66}, "site": "cell 7, site 89 (In2Ga), an O that was chosen at random, apart from its cell's others", "that_O_in_the_perfect_film": {"its_metals_(and_how_many_O_each_has)": "Ga at 1.82 Å (4 O), In at 2.11 Å (5 O), In at 2.16 Å (6 O)", "Bader_charge_e": -1.29, "electron's_potential_energy_over_the_mean_at_O_eV": 0.06, "atoms_within_3.5_Å_xyz": "O 0.00 0.00 0.00; Ga 1.68 0.64 0.28; In -1.75 0.70 0.95; In -0.08 -1.22 -1.79; Zn -0.49 -2.35 1.49; O 0.42 -2.81 -0.22; O -2.17 -1.56 1.10; O 1.43 2.01 1.61; O 2.20 1.91 -0.98; O 2.08 -0.98 -2.04; O -2.33 -1.26 -1.61; O -0.19 0.65 -3.03; O -2.54 1.81 -0.72; O 3.11 -0.42 0.78; O -1.25 1.52 2.78"}, "cell's_gap_eV": {"r²SCAN": 1.63, "HSE06": 2.77, "DD-PBE0": 3.84, "HISS": 3.74, "HSE06, relaxed": 2.82}, "calculated_static_permittivity_in_the_correction": 12.2, "charges": [{"charge": "+2", "starting_structures": "29, of which 4 went to another place or bonding", "film's_change": {"furthest_move": "O by 0.61 Å", "move_over_0.5_Å": "1 O, 1 Zn and 1 Ga", "bonds_broken": "1 Ga–O and 1 Zn–O", "bonds_made": "2 Zn–O"}, "atoms_within_3.5_Å_xyz": "Ga 2.23 0.77 0.34; In -0.09 -1.42 -1.95; In -1.99 0.78 1.18; O 0.28 -2.62 -0.17; O -2.12 -1.39 1.11; O 1.48 1.90 1.57; Zn -0.56 -2.37 1.74; O -0.10 0.57 -2.94; O -2.26 -1.26 -1.62; O -2.48 1.71 -0.67; O 2.07 -1.05 -2.03; O 2.21 1.98 -0.99; O -1.11 1.53 2.82; O 1.27 -2.23 2.23; O 3.28 -0.57 0.76", "formation_energy_eV": {"r²SCAN": 5.33, "HSE06": 5.58, "DD-PBE0": 6.53, "HISS": 6.75, "HSE06, relaxed": 5.61}, "of_which_the_images'_correction_in_r²SCAN_eV": 0.5, "a_lower_form_one_hop_away": {"hop": "the vacancy moves", "barrier_in_r²SCAN_eV": 0.45, "formation_energy_eV": {"r²SCAN": 2.26, "HSE06": 2.3, "DD-PBE0": 3.2, "HISS": 3.13, "HSE06, relaxed": 2.35}}}, {"charge": "+1", "starting_structures": "5", "trapped_electrons": {"of_the_highest_filled_level": "Ga with 3 O has 29% (and gains 0.50 e), In with 4 O has 9% (and gains 0.18 e), In with 5 O has 5% (and gains 0.11 e)", "closest_of_those_metals": "Ga–In at 3.42 Å, against 3.29 in the perfect film"}, "film's_change": {"furthest_move": "Zn by 0.57 Å", "move_over_0.5_Å": "1 Zn", "bonds_broken": "1 Zn–O", "bonds_made": "1 Zn–O"}, "trapped_electrons'_Kohn–Sham_level_eV": {"r²SCAN": -1.07, "HSE06": -1.63, "DD-PBE0": -2.58, "HISS": -2.22, "HSE06, relaxed": -1.59}, "formation_energy_eV": {"r²SCAN": 4.81, "HSE06": 4.92, "DD-PBE0": 5.46, "HISS": 5.79, "HSE06, relaxed": 4.95}, "of_which_the_images'_correction_in_r²SCAN_eV": 0.13}, {"charge": "0", "starting_structures": "32", "trapped_electrons": {"of_the_highest_filled_level": "Ga with 3 O has 14% (and gains 0.59 e), Zn with 3 O has 14% (and gains 0.50 e)", "closest_of_those_metals": "Ga–Zn at 2.51 Å, against 3.90 in the perfect film"}, "film's_change": {"furthest_move": "Zn by 1.34 Å", "move_over_0.5_Å": "3 Zn", "bonds_broken": "2 Zn–O", "bonds_made": "1 Zn–O"}, "atoms_within_3.5_Å_xyz": "Zn 0.02 -1.23 0.92; Ga 1.60 0.64 0.37; In -1.79 0.84 1.03; In -0.09 -1.29 -2.04; O -1.97 -1.45 0.97; O 0.36 -2.63 -0.37; O 2.10 1.90 -0.93; O 1.41 2.06 1.66; O -0.18 0.67 -3.01; O -2.28 -1.21 -1.70; O 2.07 -0.97 -2.11; O -2.55 1.81 -0.70; O 3.16 -0.34 0.77; O 1.13 -2.27 2.17; O -1.27 1.54 2.87", "trapped_electrons'_Kohn–Sham_level_eV": {"r²SCAN": -1.36, "HSE06": -2.09, "DD-PBE0": -3.05, "HISS": -2.73, "HSE06, relaxed": -2.05}, "formation_energy_eV": {"r²SCAN": 4.12, "HSE06": 3.94, "DD-PBE0": 4.03, "HISS": 4.41, "HSE06, relaxed": 3.92}, "a_lower_form_one_hop_away": {"hop": "the vacancy moves", "barrier_in_r²SCAN_eV": 2.1, "formation_energy_eV": {"r²SCAN": 3.9, "HSE06": 3.76, "DD-PBE0": 3.86, "HISS": 4.3, "HSE06, relaxed": 3.76}}}], "level_(+2/0)_from_the_conduction_edge_eV": {"r²SCAN": -0.6, "HSE06": -0.82, "DD-PBE0": -1.25, "HISS": -1.17, "HSE06, relaxed": -0.85}, "that_level_with_the_lower_forms_one_hop_away_eV": {"r²SCAN": 0.82, "HSE06": 0.73, "DD-PBE0": 0.33, "HISS": 0.58, "HSE06, relaxed": 0.7}, "stable_charge_at_the_conduction_edge,_before_any_hop": {"r²SCAN": "0", "HSE06": "0", "DD-PBE0": "0", "HISS": "0", "HSE06, relaxed": "0"}, "those_methods_agree_on_it": true, "levels_with_every_charge_at_the_chosen_site_eV": {"(+2/+1)": {"r²SCAN": -0.52, "HSE06": -0.65, "DD-PBE0": -1.07, "HISS": -0.96, "HSE06, relaxed": -0.67}, "(+1/0)": {"r²SCAN": -0.69, "HSE06": -0.98, "DD-PBE0": -1.43, "HISS": -1.38, "HSE06, relaxed": -1.03}}, "correlation_energy_U_there,_the_second_electron's_level_less_the_first's_eV": {"r²SCAN": -0.17, "HSE06": -0.33, "DD-PBE0": -0.35, "HISS": -0.42, "HSE06, relaxed": -0.36}, "notes": ["In r²SCAN, HSE06, DD-PBE0, HISS and relaxed HSE06, the other charge is the stable one after that hop."], "note_on_the_runs": "A run of rough relaxations has up to four, with the time of all and the steps of the longest.", "run_times": ["rough r²SCAN relaxations of a search, in our DFT code, 23 runs (170 to 171 atoms): 40 to 394 s each on 8 vCPUs (AMD EPYC, Intel Xeon).", "relaxations with a learned potential, and not DFT, 2 runs (170 atoms): 5 to 7 s each on one shared H100.", "r²SCAN relaxation and single point, in our DFT code, 5 runs (170 to 171 atoms): 167 to 285 s each on 8 vCPUs (AMD EPYC).", "single points in HSE06, DD-PBE0, HISS, with the search for lower states, in our DFT code, 4 runs (170 to 171 atoms): 40 to 106 s each on one H200.", "HSE06 relaxation and single point, in our DFT code, 4 runs (170 to 171 atoms): 21 to 41 s each on one H200.", "rough r²SCAN relaxations of a search, in our DFT code, 2 runs (170 atoms): 180 to 576 s each on 4 vCPUs (AMD EPYC, Intel Xeon).", "the molecule O₂ in each method, in our DFT code (2 atoms): 88 s on one H200.", "r²SCAN force constants by finite differences, in our DFT code (171 atoms): 230 s on 8 vCPUs (AMD EPYC).", "r²SCAN relaxation and single point, in our DFT code (171 atoms): 12 s on one H200.", "single points in r²SCAN, HSE06, DD-PBE0, HISS, with the search for lower states, in our DFT code (171 atoms): 122 s on one H200.", "single points in HSE06, with the search for lower states, in our DFT code (171 atoms): 40 s on one H200."]}